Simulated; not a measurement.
{"formula": "Ba(AsF6)2", "space_group": "P1", "property": "doping limits", "method": {"name": "r²SCAN+rVV10 supercells of the charged native defects, at one k-point, corrected for their size, and set against HSE06's band edges", "program": "VASP 6.6.1, with our DFT code for the band edges and the permittivity, and pydefect 0.10.1 for the correction", "known_error": "Where two crystals' limits differed by 0.75 eV or more, the one with the lower value had reached the higher measured carrier density in 26 of 26 p-type pairs, mostly against three oxides, and 36 of 47 n-type ones, and in wide gaps the limits can be too hopeful by 0.7 eV or more."}, "notes": ["A limit is the Fermi level at which the first of these native defects costs nothing, and says nothing of whether a dopant dissolves or is shallow. The growth may be as rich in F as the element is at 0 K, and isn't limited by the hot gas.", "The remaining notes are on the crystal's structure and ground state.", "The gap of a halide in r²SCAN+rVV10 is typically 25 to 35% too narrow, by our tests."], "caution": "Some of these results are doubtful; see the notes after them.", "values": {"host_band_gap_eV": 8.05, "p_type_limit_above_valence_band_eV": null, "n_type_limit_below_conduction_band_eV": null, "growth_for_these_limits": "the best for each doping"}, "structure": {"cell": {"a": 4.907, "b": 5.307, "c": 9.556, "alpha": 76.6, "beta": 74.54, "gamma": 62.52}, "sites": [["Ba", "1a", 0, 0, 0], ["As", "1a", 0.4859, 0.5433, 0.2646], ["As", "1a", 0.9002, 0.6747, 0.7371], ["F", "1a", 0.0508, 0.512, 0.9065], ["F", "1a", 0.1001, 0.8836, 0.7138], ["F", "1a", 0.0845, 0.7476, 0.2861], ["F", "1a", 0.2105, 0.407, 0.652], ["F", "1a", 0.4546, 0.4612, 0.0965], ["F", "1a", 0.4509, 0.2412, 0.3538], ["F", "1a", 0.5191, 0.8523, 0.1496], ["F", "1a", 0.5228, 0.6446, 0.4104], ["F", "1a", 0.5892, 0.9331, 0.8489], ["F", "1a", 0.6913, 0.4653, 0.7942], ["F", "1a", 0.7356, 0.8453, 0.5885], ["F", "1a", 0.8889, 0.3548, 0.2093]], "relaxed_in": "r²SCAN+rVV10", "starting_structure": "a guess, made by putting other elements into another crystal's structure, and relaxing or resizing it with learned potentials"}, "ground_state": {"method": "r²SCAN+rVV10", "program": "our DFT code", "energy_above_hull_meV_per_atom": 0, "magnetic_order": "none"}, "notes_on_the_results": {"notes": ["The limits are from vacancies of Ba, As and F; the vacancy of a whole AsF₆ ion; interstitial Ba, As and F; the antisites F on Ba, F on As, Ba on F, As on F and As on Ba. Of the sites of F, only three were calculated. Net charges are in brackets, with any spin. With its electrons paired, each is taken at its usual charges, or, if it has none, at growing charges of both signs, up to one that is too great for it, and beyond 4 only as far as its ions' full charges lead. Unpaired electrons are tried where one of those states has a level for them. A listed state needn't be the defect's stable one anywhere in the gap, and at a high charge may include carriers that the host traps beside it. No molecular ion was calculated as an interstitial. The supercell has 60 atoms, and its images lie 9.8 Å apart. There, at one mean-value k-point, away from Γ, VASP relaxed 122 defect structures with PBEsol, and then, with r²SCAN+rVV10, each defect's best at each charge that it held. A relaxation stops, often at its first step in the second functional, once it is predicted to gain under 4 meV more in the first or 8 meV in the second, and that gain is counted. One that runs out of steps may have up to 50 meV left. The size correction (after Kumagai and Oba) uses a static permittivity of 3.8 to 4.9 by axis.", "Aligned by the mean electrostatic potential, HSE06's valence-band top lies 1.18 eV below r²SCAN+rVV10's, and its conduction-band bottom 0.56 eV above r²SCAN+rVV10's, whose gap is 6.32 eV with the supercell's settings. HSE06 can make a gap this wide too narrow, and both limits too hopeful. In our tests the limits were up to 0.7 eV too hopeful in main-group oxides and nitrides, and the gaps fell shortest in salts, while those of titanates and a tantalate were about right. The chemical potentials are bounded by the crystal's competing phases, calculated in our DFT code with r²SCAN+rVV10 at 0 K. Any lower form of its own formula is ignored.", "p-type limit: not settled, since a calculation gave no energy for F on As (2+) and the whole cell rearranged around F on As (3+), which might pin first. The structures that did settle put it at 0.93 eV or more, counted from the valence-band top into the gap. With the Fermi level at that value, interstitial Ba (2+) costs nothing. This is with chemical potentials, counted from the elements at 0 K, of −14.63 eV for Ba, −13.48 eV for As and 0.00 eV for F, in equilibrium with F₂ and solid AsF₅ from the Materials Project.", "In that growth, with the Fermi level at the valence-band top, the formation energies, in the order in which the donors would pin it, are −1.85 eV for interstitial Ba (2+), −0.50 eV for interstitial F (+), −0.29 eV for the F vacancy (+), −0.21 eV for Ba on F (3+), 0.12 eV for the AsF₆ vacancy (+), 2.15 eV for Ba on F (2+, spin 1/2), 1.13 eV for F on As (+, spin 1/2), 3.68 eV for interstitial As (3+), 5.66 eV for As on F (4+), 6.61 eV for As on F (3+, spin 1/2), 3.55 eV for interstitial Ba (+, spin 1/2), 7.13 eV for interstitial As (2+, spin 1/2), 8.30 eV for As on F (2+), 5.36 eV for Ba on F (+) and 13.11 eV for As on F (+, spin 1/2). For F on As (4+), a lower form of Ba on F (3+), a lower form of As on F (4+), As on F (6+), As on Ba (3+) and As on Ba (+) there is only a rough estimate from PBEsol, by which each would pin the Fermi level later. Interstitial Ba (2+) has 11 F at 2.63 to 3.15 Å.", "n-type limit: not settled, since a calculation gave no energy for the F vacancy (−) and the As vacancy (5−), which might pin first. The structures that did settle put it at 2.38 eV or more, counted from the conduction-band bottom into the gap. With the Fermi level at that value, the Ba vacancy (2−) costs nothing. This is with chemical potentials, counted from the elements at 0 K, of −8.77 eV for Ba, −2.28 eV for As and −2.36 eV for F, in equilibrium with solid Ba(AsF₆)F (structure by analogy) and solid Ba(AsF₃)(AsF₆)₂ (structure by analogy). The limit depends on how stable solid Ba(AsF₆)F and solid Ba(AsF₃)(AsF₆)₂ really are, for which only a predicted structure was used.", "In that growth, with the Fermi level at the conduction-band bottom, the formation energies, in the order in which the acceptors would pin it, are −4.76 eV for the Ba vacancy (2−), −1.71 eV for F on Ba (2−, spin 1/2), −2.24 eV for F on Ba (3−, spin 1), −2.36 eV for As on F (4−), −0.83 eV for As on F (3−, spin 1/2), 2.97 eV for As on F (2−), 3.18 eV for F on Ba (−), 3.31 eV for As on F (−, spin 1/2), 7.71 eV for F on As (2−, spin 1) and 10.73 eV for F on As (−, spin 3/2). For interstitial F (−), a lower form of F on Ba (−), a lower form of F on Ba (3−, spin 1), F on As (4−), F on As (6−), F on As (3−) and Ba on F (−) there is only a rough estimate from PBEsol, by which each would pin the Fermi level later. Around the Ba vacancy (2−), its 12 nearest F (at first 2.76 to 2.95 Å away) move about 0.05 Å outwards.", "Interstitial As (5+), interstitial As (4+), F on Ba (+), As on F (5+) and the Ba vacancy (−) are left out, since each doesn't hold that charge here, and takes electrons from the valence band or from distant atoms. Ba on F (3−) is left out, since it doesn't hold that charge here, and gives electrons to the conduction band or to distant atoms. Whether a defect holds a charge was tested only in PBEsol or r²SCAN, so a state that is left out might be held with the Fermi level between r²SCAN's band edge and HSE06's. One of the runs for each of F on As (2+), F on As (4+), F on As (+, spin 1/2), F on As (2−, spin 1), F on As (4−), Ba on F (3−) and As on F (2−) gave no usable energy, so a cheaper form may have been missed."]}, "run_times": {"this_property": ["Our DFT code, r²SCAN single point (15 atoms, 60 k-points): 22 s on 4 vCPUs (AMD EPYC).", "Our DFT code, r²SCAN single point (15 atoms, 192 k-points): 12 s on 16 vCPUs (AMD EPYC).", "Our DFT code, r²SCAN single point with band energies, 2 runs (15 atoms, 60 k-points): 9 s (bands at 52 k-points) and 17 s (bands at 176 k-points) on 16 vCPUs (AMD EPYC).", "Our DFT code, HSE06 single point with band energies (15 atoms, 24 k-points, bands at 2 k-points): 84 s on 16 vCPUs (AMD EPYC).", "Our DFT code, r²SCAN single point with band energies (15 atoms, 96 k-points, bands at 4 k-points): 11 s on 16 vCPUs (AMD EPYC).", "Our DFT code, r²SCAN DFPT Γ-point phonons, permittivity and Born charges with their ground state (15 atoms, 60 k-points, further k-points of its own for the field's response): 45 s on 16 vCPUs (AMD EPYC).", "pydefect, finite-size charge corrections, 139 runs: 2 to 4 s each on 4 vCPUs, summing to 5.3 min.", "Our DFT code, r²SCAN DFPT permittivity and Born charges with their ground state (15 atoms, 60 k-points, further k-points of its own for the field's response): 15 s on 16 vCPUs (AMD EPYC).", "Our DFT code, RPA@r²SCAN dielectric matrix at one q-point with its ground state (15 atoms, 4 k-points, 881 empty bands, 150 eV screening cutoff): 49 s on 16 vCPUs (AMD EPYC).", "Our DFT code, DD-RSH-CAM single point (15 atoms, 24 k-points): 90 s on 16 vCPUs (Intel Xeon).", "Our DFT code, DD-RSH-CAM's screened stand-in single point with band energies (15 atoms, 24 k-points, bands at 2 k-points): 3.3 min on 16 vCPUs (Intel Xeon).", "Its runs, timed or not, include those on the perfect crystal, and any on an element, but not those behind its hull of competing phases."]}}